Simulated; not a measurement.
{"formula": "CuHgSI", "space_group": "Pna2_1", "property": "electronic permittivity and Born charges", "method": {"name": "HSE06 perturbation theory, with the ions held, on the structure from r²SCAN+rVV10", "program": "dft", "known_error": "In our tests of HSE06 on 19 crystals without moments, the electronic permittivity was typically 2% from the measured one, and at worst 35% too low."}, "notes": ["The indices and the reflectance, at normal incidence, hold well below the gap and above the vibrations, and the polarisability is by Clausius and Mossotti's relation. A single permittivity is a mean over directions, and the single index and the reflectance follow from the mean electronic permittivity. The principal indices are listed lowest first, and the birefringence is their spread.", "Tensors have x along a and y in the plane of a and b, and a Born tensor is that of the atom at its site's listed position, with a row for each direction of the field.", "The structure's stability wasn't tested in HSE06.", "The values leave out spin–orbit coupling.", "The remaining notes are on the crystal's structure and ground state.", "r²SCAN binds monovalent Cu in halides too weakly against divalent Cu and the metal, by 0.3 to 0.5 eV for each Cu atom in our tests against measurement. So it makes the real CuCl, CuBr and CuI unstable, and halides with less Cu too stable.", "r²SCAN+rVV10 puts Cu's and Ag's filled d levels too high, so such a compound's gap is typically 0.6 to 1.1 eV too narrow, and can close."], "caution": "Some of these results are doubtful; see the notes after them.", "structure": {"cell": {"a": 7.086, "b": 8.372, "c": 6.96}, "sites": [["Cu", "4a", 0.0757, 0.1402, 0], ["Hg", "4a", 0.0266, 0.5386, 0.1155], ["S", "4a", 0.1187, 0.6598, 0.4136], ["I", "4a", 0.086, 0.1259, 0.3849]], "relaxed_in": "r²SCAN+rVV10", "starting_structure": "a measured one from the Crystallography Open Database"}, "values": {"electronic_permittivity": 6.39, "refractive_index": 2.53, "principal_refractive_indices": [2.396, 2.509, 2.671], "birefringence": 0.274, "reflectance_below_the_gap": 0.188, "electronic_polarisability_Å3_per_formula_unit": 15.8, "electronic_permittivity_tensor": [[5.74, 0, 0], [0, 6.3, 0], [0, 0, 7.13]], "born_charges_e": [{"site": "Cu", "mean": 0.88, "tensor": [[0.61, 0.2, 0.09], [0.2, 0.89, 0.03], [0.11, 0.1, 1.14]]}, {"site": "Hg", "mean": 2.02, "tensor": [[1.49, 0.32, -0.15], [0.44, 1.98, -0.09], [0.13, 0.28, 2.59]]}, {"site": "S", "mean": -1.33, "tensor": [[-0.74, -0.34, 0.2], [-0.29, -1.26, 0.33], [0.06, 0.03, -1.98]]}, {"site": "I", "mean": -1.57, "tensor": [[-1.36, 0.16, -0.11], [0.15, -1.6, -0.03], [-0.18, 0.01, -1.75]]}]}, "ground_state": {"method": "r²SCAN+rVV10", "program": "dft", "energy_above_hull_meV_per_atom": 19, "magnetic_order": "none"}, "notes_on_the_results": {"notes": ["Those differ slightly, which adds to the error of any difference between the runs, and can by itself fail a check.", "The field's k-mesh was a little too coarse. So HSE06's response is corrected by two thirds of the change that r²SCAN shows from that mesh to a converged one, since HSE06's electronic permittivity changed by about that share in our tests. Uncorrected, the mean electronic permittivity is 6.25.", "Where the gap without exact exchange is narrow or closed, as it is here, HSE06's electronic permittivity can be far off."]}, "run_times": {"this_property": ["HSE06 single point (16 atoms, 24 k-points): 29 s on 16 vCPUs (AMD EPYC).", "HSE06 DFPT permittivity and Born charges with their ground state (16 atoms, 24 k-points): 24 min on 32 vCPUs (Intel Xeon).", "r²SCAN DFPT permittivity and Born charges with their ground state (16 atoms, 24 k-points): 6.2 min on 16 vCPUs (Intel Xeon).", "r²SCAN DFPT permittivity and Born charges with their ground state (16 atoms, 72 k-points, further k-points of its own for the field's response): 4.4 min on 16 vCPUs (Intel Xeon).", "Together these used 16 vCPU-hours."]}}